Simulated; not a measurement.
{"formula": "SnS", "space_group": "Pnma", "property": "lattice thermal conductivity", "of": {"temperature_K": 600}, "method": {"name": "the phonons' Boltzmann equation with three-phonon, four-phonon and isotope scattering, and wave-like tunnelling between branches, on forces from r²SCAN+rVV10", "program": "The DFT code, phono3py 4.13 and FourPhonon 1.3, with our own scripts for the force constants", "known_error": "In our tests near 300 K, some in PBEsol, crystals that were too anharmonic for this method or had imaginary modes came out at 0.3 to 4 times the measured value."}, "notes": ["Wavevectors q are in the reciprocal axes of the conventional cell.", "The values leave out spin–orbit coupling.", "The remaining notes are on the crystal's structure and ground state.", "A crystal with this formula and space group has been made, but this one began from another, predicted structure, and needn't have the same arrangement of atoms."], "caution": "Some of these results are doubtful; see the notes after them.", "structure": {"cell": {"a": 8.415, "b": 3.935, "c": 5.91}, "sites": [["Sn", "4c", 0.119, 0.25, 0.1781], ["S", "4c", 0.1735, 0.25, 0.618]], "relaxed_in": "r²SCAN+rVV10", "starting_structure": "a calculated one from the Alexandria database"}, "values": {"conductivity_W_per_m_K": null}, "ground_state": {"method": "r²SCAN+rVV10", "program": "dft", "energy_above_hull_meV_per_atom": 11, "magnetic_order": "none"}, "notes_on_the_results": {"notes": ["The conductivity isn't settled, since in displacements as large as thermal motion's at 600 K the cubic forces are 30.9% of the harmonic ones, and we trust force constants of the lattice at rest only up to 30%. Its phonons' widths are on average 5.0% of their frequencies. The fitted force constants give no imaginary phonon.", "The solution itself came to 1.26 W/(m K), as a mean over directions. That and the figures below may be far off, and count as no values. In our tests, crystals that were too anharmonic mostly came out at 0.4 to 0.9 times their measured conductivities, but CuI at 4 times. The force constants were fitted to the forces in 140 randomly displaced supercells, with Born charges found by perturbation theory with r²SCAN.", "By direction, the solution came to 0.74 W/(m K) along a, 1.84 along b and 1.20 along c. The lowest isn't settled, since much of it is tunnelling between modes, which this method overestimates across weakly bound layers or chains.", "The heat capacity is 1.67 MJ/(m³ K). In displacements as large as classical thermal motion's, the cubic forces are 31% of the harmonic ones. The strongest bonds set that figure, which says little of a loosely held atom. Over all the modes, most of which carry little heat, the phonons' widths are on average 5.0% of their frequencies. Four-phonon collisions make 20% of the scattering of those that carry the heat.", "Half of the heat is carried by phonons below 47 cm⁻¹, and nine tenths below 108, in a spectrum that reaches 283 and whose widest gap runs from 122 to 163. Half is carried by free paths of over 5.9 nm, in modes that hold 2.8% of the heat capacity. Half is carried by phonons that are faster than 1.6 km/s, and half by those that live longer than 3.9 ps. These medians follow whichever modes still carry the heat, so more scattering can raise them.", "By frequency, in steps of 25 cm⁻¹ from zero, the shares of the heat are 23, 30, 23, 13, 3, 0, 0, 3 and 3%, with 3% above 225. By branch, counted from the lowest at each wavevector, the first 6 carry 20, 18, 19, 3, 6 and 5%, and the other 18 together 29%.", "These are the 8 modes with the largest shares of the heat on this mesh of 1,309 wavevectors, each with its number of equivalent wavevectors, its frequency, speed and lifetime, and their joint share: branch 3 at q = (0, 0, 1/11), ×2, 20 cm⁻¹, 3.9 km/s, 36 ps, 3.0%; branch 3 at q = (0, 1/17, 0), ×2, 19 cm⁻¹, 3.8 km/s, 25 ps, 1.9%; branch 3 at q = (0, 1/17, 1/11), ×4, 27 cm⁻¹, 3.7 km/s, 15 ps, 1.9%; branch 3 at q = (1/7, 1/17, 1/11), ×8, 33 cm⁻¹, 3.4 km/s, 7.2 ps, 1.5%; branch 2 at q = (0, 1/17, 1/11), ×4, 17 cm⁻¹, 2.2 km/s, 31 ps, 1.4%; branch 3 at q = (1/7, 0, 1/11), ×4, 25 cm⁻¹, 3.4 km/s, 12 ps, 1.4%; branch 1 at q = (0, 1/17, 0), ×2, 11 cm⁻¹, 2.2 km/s, 51 ps, 1.4%; branch 2 at q = (0, 0, 1/11), ×2, 12 cm⁻¹, 2.2 km/s, 48 ps, 1.3%. The modes nearest Γ also stand for the longer waves that the mesh misses, so their shares, and those of the lowest frequencies, depend on the mesh. The four-phonon rates are sampled at random, so the lifetime and share of a mode that is scattered mostly that way can be far off.", "It would be 27% higher without four-phonon scattering, 1% higher with one isotope of each element, and 3% lower by relaxation times, which treat every collision as resisting the flow. Tunnelling between modes gives 14% of it, or 0.17 W/(m K), which is left out of the shares of the heat above. Our own correction for the longest sound waves, which phono3py's mesh samples poorly, gives 8% of the conductivity. In grains of 100 nm, whose walls scatter every phonon, it is 1.10 W/(m K), or 87% as much. That includes 0.17 W/(m K) of tunnelling, which was calculated again with the walls' scattering added to the modes' widths. Of the heat in those grains, tunnelling aside, half is carried below 55 cm⁻¹ and nine tenths below 181, and the lowest three branches carry 51%. Tunnelling isn't calculated again for the mean values without four-phonon scattering and with one isotope of each element, but is held at 0.17 W/(m K).", "By the fitted force constants, the lowest optical mode at Γ is 50 cm⁻¹, moving the atoms mostly along c, with 90% of its kinetic energy on Sn and 10% on S; and the lowest mode of the waves that double the cell, at q = (1/2, 0, 0), is 37 cm⁻¹, moving the atoms mostly along c, with 84% of its kinetic energy on Sn and 16% on S. Under 40 cm⁻¹ the fit can be off by tens of cm⁻¹, and can hide a weak instability. A mode can be low because its atoms are heavy, so these shares needn't show which atom is held most loosely.", "At 600 K its phonons are strongly damped. Heat then also shifts their frequencies, which is left out, and can change the value by a third or more.", "A separate calculation of its harmonic spectrum, by frozen waves, found no imaginary mode at its own wavevectors.", "The remaining notes are on the crystal's structure and ground state.", "The crystal lies 11 meV per atom above another structure of this formula, a measured one (COD 8104281) in space group Pnma too but with its atoms arranged differently.", "In r²SCAN+rVV10, a gap as narrow as this crystal's is often half the real one, or less."]}, "run_times": {"this_property": ["Drawing of randomly displaced supercells: 1 s on 4 vCPUs (AMD EPYC).", "r²SCAN+rVV10 single point, 110 runs: from 5 s (40 atoms, 6 k-points) to 20 s (40 atoms, 24 k-points) on 16 vCPUs (AMD EPYC), summing to 16 min.", "r²SCAN+rVV10 single point, 34 runs (24 atoms): from 13 s (10 k-points) to 17 s (12 k-points) on 4 vCPUs (AMD EPYC), summing to 8.4 min.", "r²SCAN DFPT permittivity and Born charges with their ground state (8 atoms, 120 k-points, 528-point k-mesh for the density and further k-points of its own for the field's response): 47 s on 16 vCPUs (AMD EPYC).", "phono3py and FourPhonon, phonon Boltzmann transport with three-phonon scattering and randomly sampled four-phonon processes, after a fit of force constants to given forces (8 atoms, 1,309 three-phonon q-points): 4.1 min on 16 vCPUs (AMD EPYC).", "Together these used 6.2 vCPU-hours."]}}